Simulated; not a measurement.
{"material": "Ni2In3", "structure_type": "space group P-3m1", "space_group": "P-3m1 (164)", "method": "Plane-wave PAW DFT, on a perfect, fully ordered crystal. r²SCAN, PBEsol and RPBE each relaxed it at 0 K within its space group, and searched its primitive cell for a lower electronic or magnetic state. Each keeps its own lattice. The main method is r²SCAN, whose lattice and moments any further method takes, with no such search. Spin–orbit coupling is left out unless it's named. Each film or square line is a flawless single crystal at 295 K, with the bulk's bands, and with walls that are assumed to scatter every electron diffusely. Grain boundaries, liners, surface states and confinement are left out, so the narrowest widths only show that model's limit. It's solved in the relaxation-time approximation, in which each state takes the transport time of the nearest patch of the Fermi surface in the bulk's full Boltzmann solution for scattering by phonons. A mean is over 192 evenly spread orientations, as for long grains in series.", "lab_check": "This model passed its lab check on elemental metals' films. With diffuse faces the main method differed from 16 measured rises in resistivity of thin single-crystal films, of 6 elemental metals and nearly all from one laboratory, by 39% on average (12 too low), where our limit for passing is 50%, and gave about half of the one magnet's. It differed from 12 less certain values by a factor of 1.5 on average. An earlier study of this model missed a stricter limit on more films. Lines are unchecked. No compound has a firm check.", "conventional_cell_by_method": {"r²SCAN": {"a_A": 4.3838, "c_A": 5.289}, "PBEsol": {"a_A": 4.3597, "c_A": 5.2633}, "RPBE": {"a_A": 4.493, "c_A": 5.4004}}, "primitive_cell_in_r²SCAN": {"vectors_A": [[4.3838, 0.0, 0.0], [-2.1919, 3.7965, 0.0], [0.0, 0.0, 5.289]], "fractional_sites": [["Ni", 0.3333, 0.6667, 0.1413], ["Ni", 0.6667, 0.3333, 0.8587], ["In", 0.0, 0.0, 0.0], ["In", 0.3333, 0.6667, 0.6466], ["In", 0.6667, 0.3333, 0.3534]]}, "largest_difference_from_a_fuller_solution_on_the_Cartesian_axes_at_5_to_20_nm_percent": {"r²SCAN": 0.6, "PBEsol": 0.5, "RPBE": 0.7, "r²SCAN with spin–orbit coupling": 0.7}, "widths_nm": [2, 3, 4, 5, 7, 10, 15, 20, 30, 50], "mean_resistivity_uohm_cm": {"r²SCAN": {"bulk": 7.39, "film": [37.7, 28.9, 24.2, 21.2, 17.7, 14.8, 12.4, 11.2, 9.88, 8.83], "line": [82.6, 57.9, 45.5, 38.0, 29.3, 22.8, 17.6, 15.0, 12.3, 10.2]}, "PBEsol": {"bulk": 7.38, "film": [36.7, 28.2, 23.6, 20.8, 17.3, 14.5, 12.2, 11.0, 9.77, 8.76], "line": [79.7, 56.0, 44.1, 36.8, 28.5, 22.2, 17.2, 14.6, 12.1, 10.1]}, "RPBE": {"bulk": 9.75, "film": [42.6, 32.9, 27.8, 24.5, 20.6, 17.5, 15.0, 13.6, 12.3, 11.2], "line": [88.2, 62.5, 49.5, 41.6, 32.5, 25.6, 20.2, 17.5, 14.8, 12.6]}, "r²SCAN with spin–orbit coupling": {"bulk": 7.55, "film": [38.1, 29.2, 24.5, 21.5, 17.9, 15.0, 12.6, 11.4, 10.1, 8.99], "line": [83.2, 58.4, 45.9, 38.3, 29.6, 23.0, 17.8, 15.2, 12.5, 10.4]}}, "least_and_most_of_the_orientations_tried_in_r²SCAN_uohm_cm": {"film": {"5 nm": [14.8, 30.4], "10 nm": [10.9, 20.2], "20 nm": [8.67, 14.5]}, "line": {"5 nm": [26.9, 49.8], "10 nm": [16.9, 29.1], "20 nm": [11.7, 18.6]}}, "by_top_face_in_r²SCAN_uohm_cm": {"(0001), with the current along [11-20]": {"film": {"5 nm": 17.2, "10 nm": 11.9, "20 nm": 9.02}, "line": {"5 nm": 31.2, "10 nm": 18.8, "20 nm": 12.4}}, "(0001), with the current at right angles to [11-20]": {"film": {"5 nm": 17.2, "10 nm": 11.9, "20 nm": 9.02}, "line": {"5 nm": 28.4, "10 nm": 17.4, "20 nm": 11.8}}, "(10-10), with the current along [-12-10]": {"film": {"5 nm": 20.2, "10 nm": 13.7, "20 nm": 10.1}, "line": {"5 nm": 31.2, "10 nm": 18.8, "20 nm": 12.4}}, "(10-10), with the current at right angles to [-12-10]": {"film": {"5 nm": 21.7, "10 nm": 16.4, "20 nm": 13.2}, "line": {"5 nm": 31.9, "10 nm": 22.0, "20 nm": 16.2}}, "(11-20), with the current along [0001]": {"film": {"5 nm": 20.4, "10 nm": 15.8, "20 nm": 12.9}, "line": {"5 nm": 31.9, "10 nm": 22.0, "20 nm": 16.2}}, "(11-20), with the current at right angles to [0001]": {"film": {"5 nm": 15.3, "10 nm": 11.5, "20 nm": 9.12}, "line": {"5 nm": 28.4, "10 nm": 17.4, "20 nm": 11.8}}, "(10-11), with the current along [-12-10]": {"film": {"5 nm": 18.7, "10 nm": 12.9, "20 nm": 9.71}, "line": {"5 nm": 31.1, "10 nm": 18.7, "20 nm": 12.3}}, "(10-11), with the current at right angles to [-12-10]": {"film": {"5 nm": 29.8, "10 nm": 19.7, "20 nm": 14.2}, "line": {"5 nm": 48.8, "10 nm": 28.4, "20 nm": 18.1}}}, "mean_resistivity_of_a_10_nm_line": {"range_across_methods_as_percent_of_their_mean": 15.0, "over_copper's_in_the_same_functional": {"r²SCAN": 2.8, "PBEsol": 2.76, "RPBE": 2.95, "r²SCAN with spin–orbit coupling": 2.83}}, "mean_resistivity_of_a_5_nm_line": {"range_across_methods_as_percent_of_their_mean": 12.0, "over_copper's_in_the_same_functional": {"r²SCAN": 2.62, "PBEsol": 2.57, "RPBE": 2.7, "r²SCAN with spin–orbit coupling": 2.64}}, "run_times": ["r²SCAN relaxation of the crystal, with a search for lower electronic states, in the DFT code (5 atoms): 100 s on 32 vCPUs (AMD EPYC 9755).", "PBEsol relaxation of the crystal, with a search for lower electronic states, in the DFT code (5 atoms): 67 s on 32 vCPUs (AMD EPYC 9755).", "RPBE relaxation of the crystal, with a search for lower electronic states, in the DFT code (5 atoms): 60 s on 32 vCPUs (AMD EPYC 9755).", "r²SCAN phonons and phonon-limited resistivity, in the DFT code (5 atoms): 1,768 s on 32 vCPUs (AMD EPYC 9755).", "PBEsol phonons and phonon-limited resistivity, in the DFT code (5 atoms): 566 s on 32 vCPUs (AMD EPYC).", "RPBE phonons and phonon-limited resistivity, in the DFT code (5 atoms): 977 s on 32 vCPUs (AMD EPYC 9755).", "r²SCAN with spin–orbit coupling phonons and phonon-limited resistivity, in the DFT code (5 atoms): 10,331 s on 32 vCPUs (AMD EPYC)."]}